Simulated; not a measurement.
{"formula": "BeS", "space_group": "P6_3mc", "property": "orbital make-up of the electronic states", "method": {"name": "r²SCAN, with Löwdin's projections of the states", "program": "our DFT code", "known_error": "In our tests on 61 crystals, our DFT code and VASP agreed within 0.05 eV on a centre and 1 point on a share nine times in ten, but another choice of orbitals often changes a share by 10 to 60% of itself, and typically moves a centre by 0.1 eV, or by 0.3 for an early metal's d and 0.7 for a metal's p."}, "notes": ["Our DFT code projects the states on free atoms' orbitals, made orthogonal by Löwdin's method, and our own script averages over energy, so counts and shares are approximate.", "A shell's centre is the mean energy of the middle 80% of its filled states, over all its element's atoms, and its marks are the means around their 10% and 90% points. Its count includes its share of the bonds, so a formally empty shell has one too.", "Energies are from the valence-band top, and states are counted down to −17 eV. A shell may have gaps between its marks, so its centre is a mean and needn't be a level. Weight in a distant band can pull a mark far out, and the centre too.", "The shares of the highest filled and the lowest empty state are means over any states that are degenerate with them. Those within 0.3 eV can differ, since a flatter band nearby can outweigh that state.", "The remaining notes are on the crystal's structure and ground state.", "The gap in r²SCAN is typically 20 to 30% too narrow, by our tests."], "caution": "Some of these results are doubtful; see the notes after them.", "structure": {"cell": {"a": 3.434, "c": 5.661}, "sites": [["Be", "2b", "1/3", "2/3", 0], ["S", "2b", "1/3", "2/3", 0.374]], "relaxed_in": "r²SCAN", "starting_structure": "a calculated one from the Alexandria database"}, "values": {"filled_shells": {"S 3p": {"electrons_per_atom": 4.5, "centre_eV": -2.81, "lower_mark_eV": -5.1, "upper_mark_eV": -1.1}}, "shares_within_0.3_eV_of_the_valence_band_top_percent": {"S 3p": 92, "the rest": 8}, "shares_within_0.3_eV_of_the_conduction_band_bottom_percent": {"S 3p": 17, "the rest": 83}, "shares_of_the_highest_filled_state_percent": {"S 3p": 94, "the rest": 6}, "shares_of_the_lowest_empty_state_percent": {"S 3p": 16, "the rest": 84}}, "ground_state": {"method": "r²SCAN", "program": "our DFT code", "energy_above_hull_meV_per_atom": 8, "magnetic_order": "none"}, "notes_on_the_results": {"notes": ["The rest of the states lies in shells that aren't named, such as most elements' outer s, or in no orbital, as between the atoms. At the conduction-band bottom it is so large that the named shells are a poor description.", "The remaining notes are on the crystal's structure and ground state.", "The crystal lies 8 meV per atom above another structure of this formula, a measured one (COD 9008836) in space group F-43m."]}, "run_times": {"this_property": ["Our DFT code, r²SCAN single point with density of states (4 atoms, 405 k-points, 3,610-point k-mesh for the density of states): 8 s on 4 vCPUs (AMD EPYC)."]}}